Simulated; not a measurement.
{"formula": "MgMn3CrO8", "space_group": "C2/m", "property": "magnetic ground state among collinear orders", "method": {"name": "r²SCAN+U (U = 1.7 eV on Mn and 1 eV on Cr)", "program": "dft", "known_error": "On oxides and halides with a U in our tests, it told rightly whether a magnet has a net moment or is an antiferromagnet in 158 of 184, missed measured ordered moments by 0.3 μB on average, and gave an order to 10 of 11 that really have none. Its competing phases and elements may have used any of our builds. Put on one zero, their energies agreed within 0.13 meV per atom in nine of ten, but about one magnetic run in fifty ended in another state."}, "notes": ["The moments are spins alone, and a site's is that within a sphere whose radius is about 0.4 of its atom's shortest bond.", "A label such as Mn2 counts that element's sites, in the structure's order.", "In our tests on oxides, the gap in r²SCAN with a U missed measured ones by 0.5 eV on average, and was about as often too wide as too narrow."], "caution": "Some of these results are doubtful; see the notes after them.", "structure": {"cell": {"a": 9.886, "b": 5.76, "c": 5.747, "beta": 122.07}, "sites": [["Mg", "2a", 0, 0, 0], ["Mn", "2b", 0, 0.5, 0], ["Mn", "4f", 0.25, 0.25, 0.5], ["Cr", "2d", 0, 0.5, 0.5], ["O", "4i", 0.2412, 0, 0.703], ["O", "4i", 0.2593, 0, 0.2866], ["O", "8j", 0.0227, 0.2686, 0.2607]], "relaxed_in": "r²SCAN+U (U = 1.7 eV on Mn and 1 eV on Cr)", "starting_structure": "a calculated one from the Materials Project"}, "values": {"magnetic_order": "ferrimagnetic", "kind_of_order_is_decided_in_this_method": true, "net_moment_μB_per_formula_unit": 7.0, "magnetisation_T": 0.59, "site_moments_μB": {"Mn2": 2.63, "Mn1": 3.33, "Cr": -2.42, "O1": 0.08, "O2": -0.04, "O3": -0.04}, "list_of_orders": [{"order": "the ground state's order (spins opposed in all of the Cr–Mn2 pairs at 2.87 Å and all of the Cr–Mn1 pairs at 2.87 Å)", "energy_meV_per_magnetic_atom": -28}, {"order": "spins opposed in 3/4 of the Cr–Mn2 pairs at 2.87 Å and all of the Cr–Mn1 pairs at 2.87 Å", "energy_meV_per_magnetic_atom": -22}, {"order": "spins opposed in half of the Cr–Mn2 pairs at 2.87 Å and all of the Cr–Mn1 pairs at 2.87 Å", "energy_meV_per_magnetic_atom": -9.5}, {"order": "parallel spins", "energy_meV_per_magnetic_atom": 0}]}, "ground_state": {"method": "r²SCAN+U", "program": "dft", "energy_above_hull_meV_per_atom": 88}, "notes_on_the_results": {"notes": ["By their coarse meshes of k-points, the list's energies can be several meV off.", "The crystal's relaxation began in space group P-1 with 13 atoms in the primitive cell, and ended within 0.03 Å of the higher symmetry of space group C2/m.", "Another structure of this formula, one from the Materials Project in space group Cm, lies 41 meV per atom below the crystal.", "Spins are opposed in all of the Cr–Mn2 pairs at 2.86 Å and in all of the Cr–Mn1 pairs at 2.87 Å.", "This is the lowest state found from 48 collinear starts. The list's distances and energies, per Mn or Cr atom, are from rougher runs with fewer k-points, on one structure close to the final one. With the two compared states relaxed and with the full k-points, this state lies 26 meV per Mn or Cr atom below parallel spins. The list leaves out further states, from −3.0 up.", "The electrons with a U may settle in several states, and this is the lowest that a search found in this cell."]}}